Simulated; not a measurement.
{"material": "Mg on AlGaSb₂(110)", "family": "semiconductors under one contact", "design": {"semiconductor": "AlGaSb2", "face": "(110)", "contact": "Mg"}, "name": "Mg on AlGaSb₂(110)", "semiconductor": "AlGaSb2", "semiconductor_face": "(110)", "contact": "Mg", "contact_structure": "hcp", "contact_space_group": "P6_3/mmc", "spin": "none, so any magnetic order is left out", "terminating_element": null, "segregated_element": null, "method": "Periodic cells of alternating semiconductor and contact, each with two interfaces and its own orientation of the contact, which takes the strain. The learned potential PET-MAD chose each cell's endings and arrangement. Our DFT code then relaxed all but the semiconductor's middle in r²SCAN (PAW, 480 eV). A barrier joins r²SCAN's Fermi level to the bulk's HSE06 band edges through the electrostatic potential in that middle, with spin–orbit coupling in the valence edge. It and the interface energy are means of the cell's two interfaces. The interface energy is against the bulk semiconductor and the strained contact, whose strain energy is the learned potential's, at the chemical potentials given, and against the pure element for any added atoms. A relaxation has settled once its forces are under 0.12 eV/Å and the next step promises under 0.03 eV, or once they are under 0.35 eV/Å and two steps have gained under 0.03 eV.", "check_against_measurements": {"summary": "The calculated electron barriers were compared with 84 published values, for cleanly laid metals and a few silicides on 16 semiconductors, and their difference between two semiconductors under one contact was 0.42 eV off (root mean square), or 0.38 eV without two partly finished cases. Diamond, SiC, GaN and ZnO were then set aside, as their barriers had been 0.6 to 1.2 eV off in separate checks of changing the contact, and on the other eleven it was 0.30 eV off, against 0.58 eV for predicting none, with barriers that were 0.16 eV too low on average, and nearly 0.4 eV on ZnS, ZnTe and CdTe. The difference between two contacts on one III–V crystal was worse than predicting none, and so was that between two nitrides or other such compounds on Si or Ge. On Ge, counting a later comparison, six of the seven contacts that were calculated under 0.35 eV measure 0.49 to 0.60. The ordered alloys, InAs, GaSb, AlSb, AlP, BP, BAs, BeTe, CdSe, the polar faces of CdS, compound contacts on any of these but Si and Ge, hole barriers, interface energies and the effect of changing the face are unchecked.", "properties": {"electron barrier": {"bar": "missed, with an error in a change of 0.42 eV, against a bar of 0.40 and 1.50 for predicting no change, once two partly finished cases are counted", "least_change_taken_as_resolved": "0.45 eV"}}, "failed": {"a barrier's change between two contacts on one III–V crystal": "an error in a change of 0.22 eV, against a bar of 0.40 and 0.17 for predicting no change", "a barrier's change between two nitrides or other such compounds on Si or Ge": "an error in a change of 0.36 eV, against a bar of 0.40 and 0.26 for predicting no change"}}, "notes": ["every interface is clean and at 0 K; the search lets the outer 3 to 4 Å of each crystal mix, which for a reactive metal can take up most or all of the contact, as that may be only 11 Å thick", "the search is short and can miss the lowest arrangement, and the barriers have no image lowering or band bending", "the k-mesh is shifted to leave out the zone's centre, so states at a band's very edge aren't sampled; a negative barrier means that the Fermi level lies in the band, and its size is rough", "VASP supplied the band edges' small steps from the k-mesh to the true extrema, and the spin–orbit shift", "AlGaSb₂ is an ordered crystal, which stands for the alloy with equal parts", "a parent compound's calculated gap is 0.2 to 0.4 eV too narrow, so this crystal's is probably narrower than the real alloy's"], "caution": "Some of these results are doubtful; see the notes after them.", "electron_barrier_eV": 0.42, "hole_barrier_eV": 0.42, "hse06_band_gap_eV": 0.85, "interface_energy_J_per_m2": 0.08, "values_are": "means over the cells", "cells_without_a_result": 0, "barrier_standard_error_eV": 0.07, "barrier_standard_error_is": "from the 0.14 eV by which such a contact's cells usually scatter", "chemical_potentials_against_the_elements_eV": {"Al": -0.33, "Ga": -0.33, "Sb": -0.17, "Mg": 0.0}, "cells": [{"contact_face": "(10-11)", "contact_strains_percent": [2.8, -6.4], "area_angstrom2": 107.2, "formula": "Al21Ga22Mg73Sb49", "electron_barrier_eV": 0.37, "hole_barrier_eV": 0.48, "interface_energy_J_per_m2": 0.01, "rough_electron_barriers_at_the_semiconductors_upper_and_lower_faces_from_the_field_in_its_middle_eV": [0.48, 0.26], "k_mesh": [4, 2, 1], "largest_force_eV_per_angstrom": 0.047, "relaxation_settled": true, "thickest_mixed_layer_angstrom": 4.0, "contact_atoms": 73, "contact_atoms_over_3.6_angstrom_from_the_semiconductors": 37, "structure_from_the_learned_potential": {"lattice_angstrom": [[0.0, 6.152, 0.0], [-17.433, 0.0, 0.0], [-6.947, -0.429, 41.086]], "species": ["Mg", "Mg", "Mg", "Mg", "Mg", "Mg", "Mg", "Mg", "Mg", "Mg", "Mg", "Mg", "Ga", "Mg", "Ga", "Mg", "Mg", "Mg", "Mg", "Mg", "Mg", "Mg", "Sb", "Sb", "Sb", "Mg", "Mg", "Sb", "Mg", "Mg", "Mg", "Al", "Sb", "Al", "Sb", "Al", "Sb", "Sb", "Al", "Sb", "Sb", "Sb", "Ga", "Ga", "Ga", "Sb", "Ga", "Sb", "Al", "Sb", "Al", "Sb", "Al", "Sb", "Al", "Ga", "Sb", "Ga", "Sb", "Ga", "Sb", "Ga", "Sb", "Sb", "Al", "Sb", "Al", "Sb", "Al", "Sb", "Al", "Ga", "Sb", "Ga", "Sb", "Ga", "Sb", "Ga", "Sb", "Sb", "Al", "Sb", "Al", "Sb", "Al", "Sb", "Al", "Ga", "Sb", "Ga", "Sb", "Ga", "Sb", "Ga", "Sb", "Al", "Al", "Al", "Al", "Sb", "Sb", "Sb", "Sb", "Ga", "Ga", "Sb", "Sb", "Sb", "Sb", "Ga", "Ga", "Mg", "Mg", "Mg", "Al", "Sb", "Sb", "Sb", "Sb", "Mg", "Mg", "Mg", "Mg", "Mg", "Mg", "Mg", "Sb", "Mg", "Mg", "Mg", "Mg", "Mg", "Mg", "Mg", "Mg", "Mg", "Mg", "Mg", "Mg", "Mg", "Mg", "Mg", "Mg", "Mg", "Mg", "Mg", "Mg", "Mg", "Mg", "Mg", "Mg", "Mg", "Mg", "Mg", "Mg", "Mg", "Mg", "Mg", "Mg", "Mg", "Mg", "Mg", "Mg", "Mg", "Mg"], "cartesian_positions_angstrom": [[-1.215, 0.655, -16.699], [-7.314, 0.692, -17.05], [-13.143, 2.254, -16.77], [-13.003, 5.29, -16.785], [-7.149, 3.772, -16.892], [-1.881, 3.671, -16.226], [-10.231, 3.76, -16.788], [-4.432, 5.14, -16.85], [-16.348, 3.387, -16.592], [-4.434, 2.023, -16.649], [-15.648, 0.364, -15.959], [-10.385, 0.725, -16.482], [-8.706, 5.271, -14.925], [-3.013, 0.2, -14.467], [-0.145, 5.091, -14.528], [-14.368, 3.926, -14.365], [-6.114, 6.097, -14.416], [-8.585, 2.421, -14.388], [-13.094, 0.832, -13.979], [-0.11, 2.038, -14.001], [-11.268, 4.341, -14.008], [-4.307, 3.443, -13.701], [-10.842, 1.929, -12.408], [-6.56, 2.101, -12.37], [-15.237, 2.096, -12.259], [-1.703, 4.88, -12.198], [-8.665, 0.032, -12.261], [-2.229, 1.908, -12.138], [-16.009, 5.482, -12.231], [-4.545, 0.235, -11.806], [-13.006, 1.156, -10.748], [-10.815, 3.189, -9.934], [-8.674, 4.732, -9.88], [-6.556, 3.128, -9.853], [-0.019, 4.727, -9.807], [-15.296, 3.182, -9.766], [-4.325, 4.602, -9.73], [-13.074, 4.678, -9.852], [-2.152, 3.058, -9.701], [-10.891, 1.586, -7.719], [-6.559, 1.557, -7.674], [-15.214, 1.536, -7.654], [-8.729, 6.157, -7.638], [-4.403, 6.156, -7.596], [-17.415, 0.042, -7.588], [-2.187, 1.496, -7.583], [-13.026, 6.12, -7.608], [-13.075, 4.62, -5.448], [-15.254, 3.076, -5.448], [-8.716, 4.62, -5.448], [-10.896, 3.076, -5.448], [-4.358, 4.62, -5.448], [-6.537, 3.076, -5.448], [0.0, 4.62, -5.448], [-2.179, 3.076, -5.448], [-13.075, 0.0, -3.269], [-15.254, 1.532, -3.269], [-8.716, 0.0, -3.269], [-10.896, 1.532, -3.269], [-4.358, 0.0, -3.269], [-6.537, 1.532, -3.269], [0.0, 0.0, -3.269], [-2.179, 1.532, -3.269], [-13.075, 4.62, -1.09], [-15.254, 3.076, -1.09], [-8.716, 4.62, -1.09], [-10.896, 3.076, -1.09], [-4.358, 4.62, -1.09], [-6.537, 3.076, -1.09], [0.0, 4.62, -1.09], [-2.179, 3.076, -1.09], [-13.075, 0.0, 1.09], [-15.254, 1.532, 1.09], [-8.716, 0.0, 1.09], [-10.896, 1.532, 1.09], [-4.358, 0.0, 1.09], [-6.537, 1.532, 1.09], [0.0, 0.0, 1.09], [-2.179, 1.532, 1.09], [-13.075, 4.62, 3.269], [-15.254, 3.076, 3.269], [-8.716, 4.62, 3.269], [-10.896, 3.076, 3.269], [-4.358, 4.62, 3.269], [-6.537, 3.076, 3.269], [0.0, 4.62, 3.269], [-2.179, 3.076, 3.269], [-13.075, 0.0, 5.448], [-15.254, 1.532, 5.448], [-8.716, 0.0, 5.448], [-10.896, 1.532, 5.448], [-4.358, 0.0, 5.448], [-6.537, 1.532, 5.448], [0.0, 0.0, 5.448], [-2.179, 1.532, 5.448], [-10.915, 3.146, 7.558], [-6.533, 3.061, 7.62], [-2.174, 3.072, 7.604], [-15.266, 3.051, 7.633], [-13.099, 4.633, 7.64], [-8.712, 4.619, 7.62], [-4.359, 4.599, 7.657], [-17.432, 4.605, 7.668], [-8.77, 0.09, 9.72], [-13.057, 0.081, 9.781], [-15.272, 1.526, 9.811], [-6.529, 1.516, 9.797], [-10.904, 1.67, 9.753], [-2.169, 1.535, 9.757], [-0.015, -0.012, 9.881], [-4.324, 0.007, 9.838], [-6.619, 3.48, 11.717], [-2.183, 3.093, 11.978], [-15.239, 3.23, 11.942], [-10.845, 3.103, 12.027], [-12.895, 4.938, 12.159], [-8.89, 5.1, 12.155], [-17.429, 5.02, 12.379], [-4.301, 5.083, 12.414], [-10.938, 0.414, 13.689], [-6.616, 0.563, 13.262], [-0.435, 1.299, 14.195], [-3.445, 1.124, 14.38], [-15.043, 5.322, 14.144], [-8.789, 2.883, 14.166], [-1.998, 4.497, 14.516], [-14.988, 2.057, 14.601], [-12.167, 3.294, 14.577], [-5.609, 3.285, 14.506], [-16.377, 3.589, 16.621], [-4.662, 5.001, 16.823], [-10.305, 1.797, 16.602], [-10.301, 4.91, 16.493], [-16.146, 0.407, 16.817], [-4.75, 1.879, 17.024], [-7.525, 6.544, 16.498], [-1.834, 0.182, 17.007], [-13.413, 4.911, 17.026], [-7.52, 3.485, 16.876], [-13.358, 1.822, 17.056], [-1.957, 3.226, 17.202], [-5.984, 0.239, 19.396], [-5.937, 3.333, 19.491], [-11.536, 3.378, 19.08], [-0.03, 1.827, 19.194], [-11.524, 6.442, 19.087], [-0.05, 4.914, 19.212], [-8.747, 1.828, 19.289], [-8.763, 4.915, 19.295], [-14.703, 3.339, 19.435], [-3.143, 1.754, 19.646], [-14.655, 0.277, 19.51], [-3.158, 4.865, 19.599], [-7.173, 1.763, 21.974], [-7.108, 4.8, 22.046], [-12.837, 4.894, 21.556], [-1.278, 3.322, 21.677], [-12.799, 1.832, 21.617], [-1.306, 0.246, 21.77], [-9.977, 3.284, 21.864], [-9.982, 6.365, 21.842], [-15.957, 4.869, 21.929], [-4.283, 3.419, 22.065], [-15.945, 1.795, 21.95], [-4.411, 0.33, 22.144]]}, "structure_relaxed_in_r2scan": {"lattice_angstrom": [[0.0, 6.152, 0.0], [-17.433, 0.0, 0.0], [-6.873, -0.393, 41.029]], "species": ["Mg", "Mg", "Mg", "Mg", "Mg", "Mg", "Mg", "Mg", "Mg", "Mg", "Mg", "Mg", "Ga", "Mg", "Ga", "Mg", "Mg", "Mg", "Mg", "Mg", "Mg", "Mg", "Sb", "Sb", "Sb", "Mg", "Mg", "Sb", "Mg", "Mg", "Mg", "Al", "Sb", "Al", "Sb", "Al", "Sb", "Sb", "Al", "Sb", "Sb", "Sb", "Ga", "Ga", "Ga", "Sb", "Ga", "Sb", "Al", "Sb", "Al", "Sb", "Al", "Sb", "Al", "Ga", "Sb", "Ga", "Sb", "Ga", "Sb", "Ga", "Sb", "Sb", "Al", "Sb", "Al", "Sb", "Al", "Sb", "Al", "Ga", "Sb", "Ga", "Sb", "Ga", "Sb", "Ga", "Sb", "Sb", "Al", "Sb", "Al", "Sb", "Al", "Sb", "Al", "Ga", "Sb", "Ga", "Sb", "Ga", "Sb", "Ga", "Sb", "Al", "Al", "Al", "Al", "Sb", "Sb", "Sb", "Sb", "Ga", "Ga", "Sb", "Sb", "Sb", "Sb", "Ga", "Ga", "Mg", "Mg", "Mg", "Al", "Sb", "Sb", "Sb", "Sb", "Mg", "Mg", "Mg", "Mg", "Mg", "Mg", "Mg", "Sb", "Mg", "Mg", "Mg", "Mg", "Mg", "Mg", "Mg", "Mg", "Mg", "Mg", "Mg", "Mg", "Mg", "Mg", "Mg", "Mg", "Mg", "Mg", "Mg", "Mg", "Mg", "Mg", "Mg", "Mg", "Mg", "Mg", "Mg", "Mg", "Mg", "Mg", "Mg", "Mg", "Mg", "Mg", "Mg", "Mg", "Mg", "Mg"], "cartesian_positions_angstrom": [[-1.184, 0.679, -16.651], [-7.362, 0.685, -17.025], [-13.133, 2.26, -16.757], [-13.025, 5.287, -16.792], [-7.187, 3.775, -16.9], [-1.862, 3.686, -16.241], [-10.227, 3.744, -16.764], [-4.46, 5.13, -16.839], [-16.367, 3.398, -16.557], [-4.458, 2.017, -16.614], [-15.674, 0.348, -15.957], [-10.393, 0.704, -16.444], [-8.703, 5.243, -14.912], [-2.989, 0.176, -14.461], [-0.144, 5.091, -14.547], [-14.401, 3.947, -14.342], [-6.137, 6.086, -14.417], [-8.561, 2.423, -14.403], [-13.075, 0.833, -14.023], [-0.102, 2.052, -14.011], [-11.277, 4.294, -14.032], [-4.274, 3.445, -13.7], [-10.813, 1.924, -12.374], [-6.54, 2.088, -12.352], [-15.22, 2.106, -12.243], [-1.688, 4.829, -12.26], [-8.658, 0.019, -12.296], [-2.201, 1.881, -12.132], [-16.057, 5.542, -12.305], [-4.514, 0.231, -11.819], [-12.997, 1.008, -10.895], [-10.816, 3.165, -9.922], [-8.676, 4.728, -9.874], [-6.558, 3.117, -9.85], [-0.011, 4.74, -9.825], [-15.296, 3.17, -9.768], [-4.33, 4.6, -9.722], [-13.073, 4.644, -9.79], [-2.153, 3.068, -9.722], [-10.883, 1.579, -7.698], [-6.558, 1.548, -7.662], [-15.223, 1.535, -7.641], [-8.728, 6.148, -7.642], [-4.391, 6.159, -7.598], [-17.417, 0.036, -7.594], [-2.183, 1.506, -7.59], [-13.029, 6.137, -7.598], [-13.075, 4.62, -5.448], [-15.254, 3.076, -5.448], [-8.716, 4.62, -5.448], [-10.896, 3.076, -5.448], [-4.358, 4.62, -5.448], [-6.537, 3.076, -5.448], [0.0, 4.62, -5.448], [-2.179, 3.076, -5.448], [-13.075, 0.0, -3.269], [-15.254, 1.532, -3.269], [-8.716, 0.0, -3.269], [-10.896, 1.532, -3.269], [-4.358, 0.0, -3.269], [-6.537, 1.532, -3.269], [0.0, 0.0, -3.269], [-2.179, 1.532, -3.269], [-13.075, 4.62, -1.09], [-15.254, 3.076, -1.09], [-8.716, 4.62, -1.09], [-10.896, 3.076, -1.09], [-4.358, 4.62, -1.09], [-6.537, 3.076, -1.09], [0.0, 4.62, -1.09], [-2.179, 3.076, -1.09], [-13.075, 0.0, 1.09], [-15.254, 1.532, 1.09], [-8.716, 0.0, 1.09], [-10.896, 1.532, 1.09], [-4.358, 0.0, 1.09], [-6.537, 1.532, 1.09], [0.0, 0.0, 1.09], [-2.179, 1.532, 1.09], [-13.075, 4.62, 3.269], [-15.254, 3.076, 3.269], [-8.716, 4.62, 3.269], [-10.896, 3.076, 3.269], [-4.358, 4.62, 3.269], [-6.537, 3.076, 3.269], [0.0, 4.62, 3.269], [-2.179, 3.076, 3.269], [-13.075, 0.0, 5.448], [-15.254, 1.532, 5.448], [-8.716, 0.0, 5.448], [-10.896, 1.532, 5.448], [-4.358, 0.0, 5.448], [-6.537, 1.532, 5.448], [0.0, 0.0, 5.448], [-2.179, 1.532, 5.448], [-10.912, 3.142, 7.568], [-6.525, 3.072, 7.617], [-2.173, 3.074, 7.616], [-15.265, 3.058, 7.637], [-13.097, 4.639, 7.634], [-8.708, 4.627, 7.619], [-4.355, 4.617, 7.66], [-17.431, 4.621, 7.666], [-8.769, 0.086, 9.735], [-13.059, 0.074, 9.785], [-15.266, 1.53, 9.809], [-6.541, 1.532, 9.78], [-10.914, 1.651, 9.752], [-2.173, 1.531, 9.763], [-0.01, -0.0, 9.884], [-4.342, 0.023, 9.855], [-6.614, 3.43, 11.774], [-2.163, 3.103, 11.994], [-15.236, 3.222, 11.964], [-10.837, 3.098, 12.024], [-12.899, 4.939, 12.18], [-8.887, 5.072, 12.15], [-17.422, 5.012, 12.345], [-4.304, 5.066, 12.399], [-10.917, 0.401, 13.7], [-6.579, 0.487, 13.469], [-0.45, 1.254, 14.233], [-3.453, 1.159, 14.333], [-15.08, 5.256, 14.2], [-8.792, 2.832, 14.163], [-2.018, 4.509, 14.518], [-15.01, 1.996, 14.593], [-12.216, 3.273, 14.574], [-5.636, 3.248, 14.515], [-16.347, 3.534, 16.617], [-4.676, 4.986, 16.831], [-10.342, 1.787, 16.599], [-10.328, 4.897, 16.47], [-16.15, 0.359, 16.796], [-4.765, 1.863, 17.006], [-7.54, 6.538, 16.545], [-1.858, 0.211, 17.019], [-13.465, 4.915, 17.035], [-7.551, 3.475, 16.883], [-13.41, 1.831, 17.079], [-1.966, 3.249, 17.22], [-5.976, 0.251, 19.411], [-5.934, 3.345, 19.484], [-11.534, 3.376, 19.066], [-0.018, 1.821, 19.18], [-11.529, 6.448, 19.075], [-0.037, 4.911, 19.187], [-8.761, 1.839, 19.288], [-8.758, 4.935, 19.255], [-14.706, 3.364, 19.461], [-3.139, 1.779, 19.625], [-14.669, 0.302, 19.531], [-3.13, 4.901, 19.599], [-7.131, 1.789, 21.984], [-7.074, 4.831, 22.044], [-12.832, 4.906, 21.53], [-1.253, 3.355, 21.649], [-12.767, 1.846, 21.582], [-1.27, 0.268, 21.743], [-9.953, 3.301, 21.802], [-9.936, 6.384, 21.804], [-15.952, 4.903, 21.926], [-4.25, 3.45, 22.044], [-15.924, 1.829, 21.94], [-4.38, 0.354, 22.116]]}}, {"contact_face": "(10-11)", "contact_strains_percent": [0.5, -4.4], "area_angstrom2": 107.2, "formula": "Al24Ga24Mg72Sb53", "electron_barrier_eV": 0.47, "hole_barrier_eV": 0.37, "interface_energy_J_per_m2": -0.01, "k_mesh": [4, 2, 1], "largest_force_eV_per_angstrom": 0.025, "relaxation_settled": true, "thickest_mixed_layer_angstrom": 2.9, "contact_atoms": 72, "contact_atoms_over_3.6_angstrom_from_the_semiconductors": 35, "structure_from_the_learned_potential": {"lattice_angstrom": [[4.358, 6.152, 0.0], [-13.075, 6.152, 0.0], [-6.905, 0.103, 42.99]], "species": ["Mg", "Mg", "Mg", "Mg", "Mg", "Mg", "Mg", "Mg", "Mg", "Mg", "Mg", "Mg", "Ga", "Mg", "Ga", "Mg", "Mg", "Mg", "Mg", "Mg", "Mg", "Mg", "Sb", "Sb", "Mg", "Mg", "Ga", "Sb", "Sb", "Mg", "Mg", "Al", "Sb", "Sb", "Sb", "Al", "Al", "Sb", "Al", "Sb", "Sb", "Sb", "Ga", "Ga", "Ga", "Ga", "Sb", "Sb", "Al", "Sb", "Al", "Sb", "Al", "Sb", "Al", "Ga", "Sb", "Ga", "Sb", "Ga", "Sb", "Ga", "Sb", "Sb", "Al", "Sb", "Al", "Sb", "Al", "Sb", "Al", "Ga", "Sb", "Ga", "Sb", "Ga", "Sb", "Ga", "Sb", "Sb", "Al", "Sb", "Al", "Sb", "Al", "Sb", "Al", "Ga", "Sb", "Ga", "Sb", "Ga", "Sb", "Ga", "Sb", "Sb", "Sb", "Sb", "Al", "Sb", "Al", "Al", "Al", "Ga", "Ga", "Sb", "Ga", "Sb", "Sb", "Ga", "Sb", "Al", "Sb", "Sb", "Al", "Sb", "Al", "Al", "Sb", "Mg", "Mg", "Sb", "Mg", "Sb", "Mg", "Ga", "Sb", "Mg", "Mg", "Mg", "Mg", "Mg", "Mg", "Sb", "Sb", "Mg", "Mg", "Mg", "Mg", "Mg", "Mg", "Mg", "Mg", "Mg", "Mg", "Mg", "Mg", "Mg", "Mg", "Mg", "Mg", "Mg", "Mg", "Mg", "Mg", "Mg", "Mg", "Mg", "Mg", "Mg", "Mg", "Mg", "Mg", "Mg", "Mg", "Mg", "Mg", "Mg", "Mg", "Mg", "Mg", "Mg", "Mg"], "cartesian_positions_angstrom": [[-9.176, 7.514, -16.955], [-2.702, 4.406, -16.965], [-8.488, 4.294, -16.88], [-3.391, 7.398, -16.829], [-9.91, 10.588, -16.88], [-1.954, 1.418, -16.781], [-5.603, 3.52, -16.675], [-12.09, 6.69, -16.657], [0.227, 3.606, -16.616], [-0.441, 6.628, -16.514], [-6.352, 6.585, -16.445], [-7.037, 9.676, -16.375], [-4.316, 5.423, -14.864], [-9.94, 5.684, -14.663], [-8.523, 11.362, -14.457], [1.611, 5.432, -14.407], [-4.793, 8.464, -14.258], [-4.273, 2.57, -14.206], [-1.573, 4.735, -14.121], [0.251, 2.019, -14.092], [-6.928, 4.616, -13.981], [-8.917, 8.672, -13.926], [-2.281, 8.249, -12.429], [-2.153, 2.279, -12.341], [-6.839, 10.706, -12.172], [-4.242, 6.142, -12.172], [-8.69, 5.959, -12.168], [-6.645, 7.81, -12.084], [-10.91, 7.705, -12.019], [-0.008, 6.527, -11.95], [3.823, 6.211, -11.934], [-6.52, 3.125, -9.91], [0.058, 4.724, -9.83], [-4.366, 4.695, -9.815], [-8.749, 4.613, -9.802], [2.162, 3.076, -9.807], [-2.158, 3.25, -9.804], [-8.707, 10.72, -9.747], [-6.53, 9.118, -9.702], [-2.166, 7.725, -7.69], [-2.164, 1.581, -7.683], [-10.915, 7.695, -7.63], [-4.31, 6.144, -7.62], [-8.765, 6.15, -7.62], [0.02, 6.181, -7.615], [4.346, 6.176, -7.604], [-6.534, 7.608, -7.559], [-8.716, 4.62, -5.448], [-6.537, 9.228, -5.448], [-4.358, 4.62, -5.448], [-6.537, 3.076, -5.448], [-8.716, 10.772, -5.448], [2.179, 3.076, -5.448], [0.0, 4.62, -5.448], [-2.179, 3.076, -5.448], [-8.716, 6.152, -3.269], [-6.537, 7.684, -3.269], [-4.358, 6.152, -3.269], [-2.179, 7.684, -3.269], [4.358, 6.152, -3.269], [-10.896, 7.684, -3.269], [0.0, 6.152, -3.269], [-2.179, 1.532, -3.269], [-8.716, 4.62, -1.09], [-6.537, 9.228, -1.09], [-4.358, 4.62, -1.09], [-6.537, 3.076, -1.09], [-8.716, 10.772, -1.09], [2.179, 3.076, -1.09], [0.0, 4.62, -1.09], [-2.179, 3.076, -1.09], [-8.716, 6.152, 1.09], [-6.537, 7.684, 1.09], [-4.358, 6.152, 1.09], [-2.179, 7.684, 1.09], [4.358, 6.152, 1.09], [-10.896, 7.684, 1.09], [0.0, 6.152, 1.09], [-2.179, 1.532, 1.09], [-8.716, 4.62, 3.269], [-6.537, 9.228, 3.269], [-4.358, 4.62, 3.269], [-6.537, 3.076, 3.269], [-8.716, 10.772, 3.269], [2.179, 3.076, 3.269], [0.0, 4.62, 3.269], [-2.179, 3.076, 3.269], [-8.716, 6.152, 5.448], [-6.537, 7.684, 5.448], [-4.358, 6.152, 5.448], [-2.179, 7.684, 5.448], [4.358, 6.152, 5.448], [-10.896, 7.684, 5.448], [0.0, 6.152, 5.448], [-2.179, 1.532, 5.448], [-8.702, 4.594, 7.591], [-8.741, 10.741, 7.604], [-4.376, 4.63, 7.624], [-2.198, 3.093, 7.622], [0.004, 4.605, 7.639], [-2.167, 9.204, 7.637], [-10.914, 9.192, 7.637], [-6.541, 9.227, 7.644], [-8.685, 6.144, 9.741], [-4.391, 6.194, 9.786], [-10.934, 7.581, 9.768], [4.274, 6.105, 9.783], [-2.147, 7.63, 9.803], [-2.198, 1.567, 9.814], [0.043, 6.109, 9.847], [-6.557, 7.754, 9.887], [-10.926, 9.066, 11.964], [-4.383, 4.661, 11.964], [-8.631, 4.605, 11.885], [-2.143, 9.166, 11.971], [-8.902, 10.803, 11.989], [-2.166, 3.076, 12.023], [-6.612, 9.48, 12.0], [0.047, 4.604, 12.088], [-4.902, 6.71, 13.814], [-8.389, 6.402, 13.943], [-10.964, 7.463, 14.213], [3.865, 6.229, 14.284], [-2.175, 7.792, 14.303], [0.466, 6.349, 14.338], [-2.214, 2.272, 14.378], [-6.725, 8.693, 14.59], [-2.492, 4.923, 14.439], [0.28, 3.182, 15.189], [-10.489, 5.164, 16.024], [-4.502, 2.784, 15.994], [-4.255, 8.508, 16.209], [-9.13, 8.397, 16.309], [-4.698, 5.572, 16.566], [2.298, 4.813, 16.585], [-7.571, 5.173, 16.661], [-1.808, 1.603, 16.861], [0.841, 0.913, 18.433], [-0.003, 3.967, 18.447], [-6.391, 7.275, 18.576], [-0.492, 7.147, 18.598], [-7.195, 10.236, 18.69], [-5.68, 3.967, 18.771], [-9.31, 6.33, 18.901], [-3.381, 6.296, 19.034], [-4.224, 9.423, 19.068], [-10.109, 9.293, 19.123], [-2.816, 3.118, 19.21], [2.278, 6.116, 19.304], [-8.659, 11.354, 21.155], [-0.63, 2.113, 21.113], [-1.337, 5.229, 21.038], [-2.099, 8.32, 21.114], [-7.227, 5.304, 21.066], [-7.942, 8.33, 21.122], [1.491, 4.273, 21.593], [0.781, 7.408, 21.624], [-4.289, 4.39, 21.543], [-5.013, 7.439, 21.465], [-5.74, 10.513, 21.507], [-10.829, 7.366, 21.49], [2.882, 6.361, 23.629], [-2.192, 3.36, 23.599], [-2.925, 6.454, 23.569], [-3.654, 9.507, 23.562], [-8.745, 6.413, 23.615], [-9.502, 9.433, 23.604], [-0.021, 5.484, 24.04], [-0.733, 8.643, 23.997], [-5.812, 5.562, 23.991], [-6.536, 8.592, 23.954], [-7.296, 11.66, 23.956], [0.677, 2.384, 24.056]]}, "structure_relaxed_in_r2scan": {"lattice_angstrom": [[4.358, 6.152, 0.0], [-13.075, 6.152, 0.0], [-6.902, 0.111, 43.019]], "species": ["Mg", "Mg", "Mg", "Mg", "Mg", "Mg", "Mg", "Mg", "Mg", "Mg", "Mg", "Mg", "Ga", "Mg", "Ga", "Mg", "Mg", "Mg", "Mg", "Mg", "Mg", "Mg", "Sb", "Sb", "Mg", "Mg", "Ga", "Sb", "Sb", "Mg", "Mg", "Al", "Sb", "Sb", "Sb", "Al", "Al", "Sb", "Al", "Sb", "Sb", "Sb", "Ga", "Ga", "Ga", "Ga", "Sb", "Sb", "Al", "Sb", "Al", "Sb", "Al", "Sb", "Al", "Ga", "Sb", "Ga", "Sb", "Ga", "Sb", "Ga", "Sb", "Sb", "Al", "Sb", "Al", "Sb", "Al", "Sb", "Al", "Ga", "Sb", "Ga", "Sb", "Ga", "Sb", "Ga", "Sb", "Sb", "Al", "Sb", "Al", "Sb", "Al", "Sb", "Al", "Ga", "Sb", "Ga", "Sb", "Ga", "Sb", "Ga", "Sb", "Sb", "Sb", "Sb", "Al", "Sb", "Al", "Al", "Al", "Ga", "Ga", "Sb", "Ga", "Sb", "Sb", "Ga", "Sb", "Al", "Sb", "Sb", "Al", "Sb", "Al", "Al", "Sb", "Mg", "Mg", "Sb", "Mg", "Sb", "Mg", "Ga", "Sb", "Mg", "Mg", "Mg", "Mg", "Mg", "Mg", "Sb", "Sb", "Mg", "Mg", "Mg", "Mg", "Mg", "Mg", "Mg", "Mg", "Mg", "Mg", "Mg", "Mg", "Mg", "Mg", "Mg", "Mg", "Mg", "Mg", "Mg", "Mg", "Mg", "Mg", "Mg", "Mg", "Mg", "Mg", "Mg", "Mg", "Mg", "Mg", "Mg", "Mg", "Mg", "Mg", "Mg", "Mg", "Mg", "Mg"], "cartesian_positions_angstrom": [[-9.175, 7.481, -16.945], [-2.695, 4.379, -16.956], [-8.495, 4.278, -16.892], [-3.386, 7.375, -16.824], [-9.926, 10.56, -16.858], [-1.962, 1.389, -16.762], [-5.597, 3.511, -16.675], [-12.096, 6.679, -16.658], [0.208, 3.597, -16.639], [-0.445, 6.623, -16.518], [-6.348, 6.58, -16.456], [-7.036, 9.67, -16.369], [-4.313, 5.413, -14.877], [-9.93, 5.656, -14.661], [-8.534, 11.355, -14.495], [1.571, 5.43, -14.416], [-4.827, 8.438, -14.275], [-4.255, 2.552, -14.211], [-1.548, 4.736, -14.14], [0.294, 2.056, -14.097], [-6.93, 4.596, -13.999], [-8.949, 8.667, -13.951], [-2.276, 8.265, -12.398], [-2.132, 2.294, -12.344], [-6.884, 10.661, -12.231], [-4.211, 6.133, -12.2], [-8.714, 5.986, -12.147], [-6.631, 7.767, -12.047], [-10.917, 7.688, -11.977], [-0.007, 6.5, -11.978], [3.839, 6.22, -11.967], [-6.521, 3.13, -9.897], [0.056, 4.729, -9.799], [-4.359, 4.694, -9.813], [-8.748, 4.626, -9.788], [2.162, 3.079, -9.787], [-2.148, 3.239, -9.799], [-8.712, 10.737, -9.745], [-6.537, 9.132, -9.699], [-2.167, 7.72, -7.681], [-2.163, 1.571, -7.673], [-10.911, 7.695, -7.618], [-4.313, 6.142, -7.619], [-8.76, 6.153, -7.611], [0.02, 6.18, -7.599], [4.352, 6.173, -7.598], [-6.533, 7.614, -7.557], [-8.716, 4.62, -5.448], [-6.537, 9.228, -5.448], [-4.358, 4.62, -5.448], [-6.537, 3.076, -5.448], [-8.716, 10.772, -5.448], [2.179, 3.076, -5.448], [0.0, 4.62, -5.448], [-2.179, 3.076, -5.448], [-8.716, 6.152, -3.269], [-6.537, 7.684, -3.269], [-4.358, 6.152, -3.269], [-2.179, 7.684, -3.269], [4.358, 6.152, -3.269], [-10.896, 7.684, -3.269], [0.0, 6.152, -3.269], [-2.179, 1.532, -3.269], [-8.716, 4.62, -1.09], [-6.537, 9.228, -1.09], [-4.358, 4.62, -1.09], [-6.537, 3.076, -1.09], [-8.716, 10.772, -1.09], [2.179, 3.076, -1.09], [0.0, 4.62, -1.09], [-2.179, 3.076, -1.09], [-8.716, 6.152, 1.09], [-6.537, 7.684, 1.09], [-4.358, 6.152, 1.09], [-2.179, 7.684, 1.09], [4.358, 6.152, 1.09], [-10.896, 7.684, 1.09], [0.0, 6.152, 1.09], [-2.179, 1.532, 1.09], [-8.716, 4.62, 3.269], [-6.537, 9.228, 3.269], [-4.358, 4.62, 3.269], [-6.537, 3.076, 3.269], [-8.716, 10.772, 3.269], [2.179, 3.076, 3.269], [0.0, 4.62, 3.269], [-2.179, 3.076, 3.269], [-8.716, 6.152, 5.448], [-6.537, 7.684, 5.448], [-4.358, 6.152, 5.448], [-2.179, 7.684, 5.448], [4.358, 6.152, 5.448], [-10.896, 7.684, 5.448], [0.0, 6.152, 5.448], [-2.179, 1.532, 5.448], [-8.708, 4.604, 7.589], [-8.751, 10.751, 7.601], [-4.381, 4.637, 7.62], [-2.197, 3.099, 7.625], [0.006, 4.611, 7.625], [-2.175, 9.208, 7.638], [-10.916, 9.188, 7.642], [-6.551, 9.233, 7.642], [-8.692, 6.142, 9.736], [-4.395, 6.194, 9.774], [-10.942, 7.579, 9.778], [4.265, 6.105, 9.776], [-2.149, 7.629, 9.802], [-2.198, 1.574, 9.813], [0.044, 6.118, 9.817], [-6.567, 7.748, 9.872], [-10.929, 9.071, 11.968], [-4.391, 4.665, 11.949], [-8.644, 4.599, 11.871], [-2.15, 9.169, 11.966], [-8.905, 10.804, 11.977], [-2.178, 3.073, 12.044], [-6.62, 9.465, 11.993], [0.042, 4.612, 12.048], [-4.897, 6.705, 13.832], [-8.407, 6.357, 13.971], [-10.963, 7.492, 14.212], [3.86, 6.289, 14.245], [-2.175, 7.801, 14.296], [0.482, 6.379, 14.291], [-2.21, 2.314, 14.435], [-6.728, 8.672, 14.575], [-2.498, 4.934, 14.414], [0.277, 3.196, 15.204], [-10.524, 5.175, 16.024], [-4.499, 2.781, 16.009], [-4.284, 8.568, 16.181], [-9.1, 8.369, 16.319], [-4.724, 5.586, 16.597], [2.331, 4.809, 16.532], [-7.595, 5.219, 16.67], [-1.801, 1.573, 16.864], [0.853, 0.91, 18.514], [0.028, 3.976, 18.488], [-6.399, 7.275, 18.607], [-0.466, 7.112, 18.63], [-7.185, 10.223, 18.676], [-5.669, 3.926, 18.765], [-9.313, 6.341, 18.919], [-3.379, 6.259, 19.055], [-4.238, 9.431, 19.079], [-10.073, 9.298, 19.099], [-2.784, 3.112, 19.225], [2.295, 6.103, 19.288], [-8.665, 11.353, 21.141], [-0.637, 2.113, 21.163], [-1.334, 5.207, 21.046], [-2.099, 8.278, 21.114], [-7.229, 5.299, 21.075], [-7.932, 8.325, 21.143], [1.502, 4.262, 21.578], [0.789, 7.398, 21.625], [-4.283, 4.377, 21.55], [-5.01, 7.445, 21.468], [-5.75, 10.507, 21.503], [-10.811, 7.37, 21.475], [2.886, 6.352, 23.649], [-2.197, 3.331, 23.643], [-2.936, 6.443, 23.595], [-3.647, 9.491, 23.564], [-8.737, 6.4, 23.633], [-9.491, 9.426, 23.616], [-0.014, 5.474, 24.04], [-0.735, 8.642, 24.021], [-5.806, 5.561, 24.04], [-6.522, 8.579, 23.973], [-7.286, 11.654, 23.972], [0.68, 2.378, 24.075]]}}, {"contact_face": "(10-11)", "contact_strains_percent": [2.7, -6.3], "area_angstrom2": 107.2, "formula": "Al24Ga25Mg72Sb54", "electron_barrier_eV": 0.52, "hole_barrier_eV": 0.33, "interface_energy_J_per_m2": 0.05, "rough_electron_barriers_at_the_semiconductors_upper_and_lower_faces_from_the_field_in_its_middle_eV": [0.42, 0.62], "k_mesh": [4, 2, 1], "largest_force_eV_per_angstrom": 0.051, "relaxation_settled": true, "thickest_mixed_layer_angstrom": 2.9, "contact_atoms": 72, "contact_atoms_over_3.6_angstrom_from_the_semiconductors": 38, "structure_from_the_learned_potential": {"lattice_angstrom": [[0.0, 6.152, 0.0], [-17.433, 0.0, 0.0], [-6.332, -4.34, 43.536]], "species": ["Mg", "Mg", "Mg", "Mg", "Mg", "Mg", "Mg", "Mg", "Mg", "Mg", "Mg", "Mg", "Mg", "Mg", "Mg", "Mg", "Mg", "Mg", "Mg", "Mg", "Mg", "Mg", "Sb", "Ga", "Mg", "Sb", "Sb", "Sb", "Sb", "Ga", "Mg", "Mg", "Sb", "Sb", "Al", "Sb", "Al", "Al", "Sb", "Al", "Sb", "Ga", "Ga", "Sb", "Sb", "Ga", "Sb", "Ga", "Sb", "Al", "Sb", "Al", "Sb", "Al", "Sb", "Al", "Ga", "Sb", "Ga", "Sb", "Ga", "Sb", "Ga", "Sb", "Sb", "Al", "Sb", "Al", "Sb", "Al", "Sb", "Al", "Ga", "Sb", "Ga", "Sb", "Ga", "Sb", "Ga", "Sb", "Sb", "Al", "Sb", "Al", "Sb", "Al", "Sb", "Al", "Ga", "Sb", "Ga", "Sb", "Ga", "Sb", "Ga", "Sb", "Sb", "Sb", "Sb", "Al", "Sb", "Al", "Al", "Al", "Ga", "Ga", "Sb", "Ga", "Sb", "Ga", "Sb", "Sb", "Al", "Sb", "Sb", "Al", "Sb", "Al", "Sb", "Al", "Mg", "Sb", "Ga", "Sb", "Ga", "Sb", "Ga", "Sb", "Mg", "Mg", "Mg", "Mg", "Mg", "Mg", "Sb", "Mg", "Mg", "Mg", "Mg", "Mg", "Mg", "Mg", "Mg", "Mg", "Mg", "Mg", "Mg", "Mg", "Mg", "Mg", "Mg", "Mg", "Mg", "Mg", "Mg", "Mg", "Mg", "Mg", "Mg", "Mg", "Mg", "Mg", "Mg", "Mg", "Mg", "Mg", "Mg", "Mg", "Mg", "Mg", "Mg", "Mg", "Mg", "Mg", "Mg"], "cartesian_positions_angstrom": [[-10.013, 1.741, -17.04], [-12.978, 1.01, -17.233], [-7.116, 2.928, -16.702], [-13.031, 4.072, -17.123], [-15.783, 5.718, -17.196], [-4.334, 4.206, -16.87], [-15.833, 2.681, -17.042], [-4.166, 1.055, -17.041], [-7.14, 6.054, -17.04], [-18.514, 1.055, -16.691], [-1.215, 4.117, -16.758], [-10.048, 4.788, -16.978], [-14.62, 4.13, -14.3], [-11.59, -0.009, -14.688], [-8.606, 2.052, -14.117], [-11.578, 3.119, -14.607], [-5.7, 0.716, -14.54], [-17.521, 2.672, -14.027], [-3.065, 2.576, -14.708], [-2.657, 5.631, -14.39], [-5.624, 3.911, -13.784], [-14.705, 0.944, -14.72], [-8.343, 4.987, -14.572], [-17.175, 5.46, -14.823], [-17.248, 6.226, -12.16], [-15.268, 2.224, -12.247], [-6.448, 1.812, -11.973], [-10.852, 1.742, -12.242], [-2.233, 1.651, -12.128], [-4.44, 6.08, -12.087], [-13.234, 6.318, -12.041], [-8.657, -0.012, -11.899], [-13.075, 4.68, -9.816], [-17.438, 4.675, -9.851], [-15.249, 3.193, -9.728], [-8.734, 4.546, -9.73], [-2.174, 3.132, -9.861], [-6.498, 3.154, -9.677], [-4.339, 4.707, -9.79], [-10.945, 3.086, -9.864], [-6.537, 1.5, -7.601], [-0.018, 6.149, -7.638], [-13.058, 6.147, -7.623], [-2.157, 1.588, -7.661], [-15.252, 1.523, -7.643], [-8.746, 6.146, -7.617], [-10.906, 1.556, -7.668], [-4.318, 0.048, -7.589], [-13.075, 4.62, -5.448], [-15.254, 3.076, -5.448], [-8.716, 4.62, -5.448], [-10.896, 3.076, -5.448], [-4.358, 4.62, -5.448], [-6.537, 3.076, -5.448], [0.0, 4.62, -5.448], [-2.179, 3.076, -5.448], [-13.075, 0.0, -3.269], [-15.254, 1.532, -3.269], [-8.716, 0.0, -3.269], [-10.896, 1.532, -3.269], [-4.358, 0.0, -3.269], [-6.537, 1.532, -3.269], [0.0, 0.0, -3.269], [-2.179, 1.532, -3.269], [-13.075, 4.62, -1.09], [-15.254, 3.076, -1.09], [-8.716, 4.62, -1.09], [-10.896, 3.076, -1.09], [-4.358, 4.62, -1.09], [-6.537, 3.076, -1.09], [0.0, 4.62, -1.09], [-2.179, 3.076, -1.09], [-13.075, 0.0, 1.09], [-15.254, 1.532, 1.09], [-8.716, 0.0, 1.09], [-10.896, 1.532, 1.09], [-4.358, 0.0, 1.09], [-6.537, 1.532, 1.09], [0.0, 0.0, 1.09], [-2.179, 1.532, 1.09], [-13.075, 4.62, 3.269], [-15.254, 3.076, 3.269], [-8.716, 4.62, 3.269], [-10.896, 3.076, 3.269], [-4.358, 4.62, 3.269], [-6.537, 3.076, 3.269], [0.0, 4.62, 3.269], [-2.179, 3.076, 3.269], [-13.075, 0.0, 5.448], [-15.254, 1.532, 5.448], [-8.716, 0.0, 5.448], [-10.896, 1.532, 5.448], [-4.358, 0.0, 5.448], [-6.537, 1.532, 5.448], [0.0, 0.0, 5.448], [-2.179, 1.532, 5.448], [-13.079, 4.599, 7.598], [-8.713, 4.596, 7.612], [-0.011, 4.606, 7.629], [-15.26, 3.068, 7.628], [-4.358, 4.624, 7.641], [-6.526, 3.068, 7.63], [-2.192, 3.074, 7.627], [-10.903, 3.067, 7.634], [-8.72, 0.028, 9.736], [-13.057, 6.103, 9.775], [-15.254, 1.49, 9.785], [-0.038, 6.175, 9.781], [-6.532, 1.533, 9.822], [-4.356, 6.145, 9.838], [-10.903, 1.522, 9.826], [-2.196, 1.571, 9.846], [-15.267, 3.147, 11.855], [-8.748, 4.636, 11.899], [-13.033, 4.547, 11.926], [-6.582, 3.09, 11.989], [-0.003, 4.67, 11.981], [-10.863, 3.02, 12.043], [-4.383, 4.602, 12.032], [-2.167, 3.093, 12.055], [-13.051, 0.066, 14.069], [-15.303, 1.852, 14.181], [-8.758, 5.83, 14.251], [-2.222, 1.503, 14.23], [-17.321, 6.073, 14.262], [-6.645, 1.607, 14.229], [-4.466, 5.975, 14.329], [-10.75, 1.749, 14.444], [-10.313, 4.089, 16.238], [-16.169, 3.911, 16.056], [-7.201, 4.139, 16.038], [-4.696, 1.776, 16.418], [-1.708, 2.817, 16.714], [-8.474, 1.149, 16.506], [-13.272, 5.059, 16.76], [-13.081, 2.156, 16.264], [-16.006, 0.743, 16.711], [-1.493, 5.858, 16.576], [-4.356, 4.839, 16.775], [-8.976, 5.185, 18.864], [-17.623, 1.484, 19.063], [-6.21, 0.196, 18.79], [-14.76, 2.712, 18.898], [-3.182, 0.765, 18.963], [-11.77, 3.719, 19.126], [-6.147, 3.268, 18.844], [-11.738, 0.667, 18.804], [-14.705, -0.348, 19.212], [-9.053, 2.162, 19.155], [-17.486, 4.551, 18.921], [-3.055, 3.825, 19.189], [-16.166, 0.611, 21.638], [-13.263, 1.695, 21.38], [-1.627, -0.457, 21.396], [-4.738, 5.154, 21.338], [-7.604, 4.04, 21.47], [-10.395, 2.783, 21.857], [-16.149, 3.677, 21.488], [-13.267, 4.773, 21.619], [-1.609, 2.614, 21.511], [-4.696, 2.068, 21.353], [-7.555, 0.949, 21.518], [-10.39, -0.291, 21.59], [-17.716, 4.72, 23.99], [-14.768, -0.427, 24.161], [-3.248, 3.905, 23.775], [-6.131, 2.854, 23.968], [-8.874, 1.44, 24.306], [-11.916, 0.857, 24.024], [-17.654, 1.643, 24.042], [-14.772, 2.644, 23.962], [-3.182, 0.813, 23.767], [-6.118, -0.236, 23.982], [-8.963, 4.55, 24.266], [-12.003, 3.957, 24.194]]}, "structure_relaxed_in_r2scan": {"lattice_angstrom": [[0.0, 6.152, 0.0], [-17.433, 0.0, 0.0], [-6.445, -4.396, 43.467]], "species": ["Mg", "Mg", "Mg", "Mg", "Mg", "Mg", "Mg", "Mg", "Mg", "Mg", "Mg", "Mg", "Mg", "Mg", "Mg", "Mg", "Mg", "Mg", "Mg", "Mg", "Mg", "Mg", "Sb", "Ga", "Mg", "Sb", "Sb", "Sb", "Sb", "Ga", "Mg", "Mg", "Sb", "Sb", "Al", "Sb", "Al", "Al", "Sb", "Al", "Sb", "Ga", "Ga", "Sb", "Sb", "Ga", "Sb", "Ga", "Sb", "Al", "Sb", "Al", "Sb", "Al", "Sb", "Al", "Ga", "Sb", "Ga", "Sb", "Ga", "Sb", "Ga", "Sb", "Sb", "Al", "Sb", "Al", "Sb", "Al", "Sb", "Al", "Ga", "Sb", "Ga", "Sb", "Ga", "Sb", "Ga", "Sb", "Sb", "Al", "Sb", "Al", "Sb", "Al", "Sb", "Al", "Ga", "Sb", "Ga", "Sb", "Ga", "Sb", "Ga", "Sb", "Sb", "Sb", "Sb", "Al", "Sb", "Al", "Al", "Al", "Ga", "Ga", "Sb", "Ga", "Sb", "Ga", "Sb", "Sb", "Al", "Sb", "Sb", "Al", "Sb", "Al", "Sb", "Al", "Mg", "Sb", "Ga", "Sb", "Ga", "Sb", "Ga", "Sb", "Mg", "Mg", "Mg", "Mg", "Mg", "Mg", "Sb", "Mg", "Mg", "Mg", "Mg", "Mg", "Mg", "Mg", "Mg", "Mg", "Mg", "Mg", "Mg", "Mg", "Mg", "Mg", "Mg", "Mg", "Mg", "Mg", "Mg", "Mg", "Mg", "Mg", "Mg", "Mg", "Mg", "Mg", "Mg", "Mg", "Mg", "Mg", "Mg", "Mg", "Mg", "Mg", "Mg", "Mg", "Mg", "Mg", "Mg"], "cartesian_positions_angstrom": [[-9.907, 1.5, -16.967], [-13.002, 1.074, -17.227], [-7.108, 2.899, -16.631], [-13.043, 4.144, -17.172], [-15.792, 5.707, -17.168], [-4.311, 4.158, -16.899], [-15.835, 2.678, -17.007], [-4.137, 0.992, -17.034], [-7.116, 6.024, -17.05], [-18.489, 1.046, -16.683], [-1.176, 4.111, -16.73], [-9.977, 4.503, -16.781], [-14.65, 4.158, -14.328], [-11.738, -0.253, -14.691], [-8.649, 2.169, -14.102], [-11.785, 2.82, -14.728], [-5.727, 0.785, -14.541], [-17.491, 2.646, -14.062], [-2.996, 2.572, -14.73], [-2.696, 5.65, -14.417], [-5.543, 3.958, -13.754], [-14.724, 0.947, -14.683], [-8.17, 5.067, -14.565], [-17.206, 5.501, -14.802], [-17.304, 6.223, -12.156], [-15.322, 2.18, -12.19], [-6.441, 1.83, -11.985], [-10.876, 1.74, -12.26], [-2.245, 1.67, -12.123], [-4.416, 6.114, -12.108], [-13.262, 6.346, -12.009], [-8.66, 0.023, -11.925], [-13.067, 4.67, -9.799], [-17.441, 4.678, -9.83], [-15.257, 3.197, -9.697], [-8.734, 4.572, -9.733], [-2.186, 3.133, -9.843], [-6.498, 3.177, -9.679], [-4.339, 4.723, -9.796], [-10.927, 3.079, -9.863], [-6.534, 1.512, -7.607], [-0.024, 6.155, -7.631], [-13.059, 6.148, -7.612], [-2.173, 1.578, -7.651], [-15.255, 1.508, -7.632], [-8.744, 6.155, -7.613], [-10.909, 1.544, -7.657], [-4.329, 0.044, -7.592], [-13.075, 4.62, -5.448], [-15.254, 3.076, -5.448], [-8.716, 4.62, -5.448], [-10.896, 3.076, -5.448], [-4.358, 4.62, -5.448], [-6.537, 3.076, -5.448], [0.0, 4.62, -5.448], [-2.179, 3.076, -5.448], [-13.075, 0.0, -3.269], [-15.254, 1.532, -3.269], [-8.716, 0.0, -3.269], [-10.896, 1.532, -3.269], [-4.358, 0.0, -3.269], [-6.537, 1.532, -3.269], [0.0, 0.0, -3.269], [-2.179, 1.532, -3.269], [-13.075, 4.62, -1.09], [-15.254, 3.076, -1.09], [-8.716, 4.62, -1.09], [-10.896, 3.076, -1.09], [-4.358, 4.62, -1.09], [-6.537, 3.076, -1.09], [0.0, 4.62, -1.09], [-2.179, 3.076, -1.09], [-13.075, 0.0, 1.09], [-15.254, 1.532, 1.09], [-8.716, 0.0, 1.09], [-10.896, 1.532, 1.09], [-4.358, 0.0, 1.09], [-6.537, 1.532, 1.09], [0.0, 0.0, 1.09], [-2.179, 1.532, 1.09], [-13.075, 4.62, 3.269], [-15.254, 3.076, 3.269], [-8.716, 4.62, 3.269], [-10.896, 3.076, 3.269], [-4.358, 4.62, 3.269], [-6.537, 3.076, 3.269], [0.0, 4.62, 3.269], [-2.179, 3.076, 3.269], [-13.075, 0.0, 5.448], [-15.254, 1.532, 5.448], [-8.716, 0.0, 5.448], [-10.896, 1.532, 5.448], [-4.358, 0.0, 5.448], [-6.537, 1.532, 5.448], [0.0, 0.0, 5.448], [-2.179, 1.532, 5.448], [-13.073, 4.608, 7.605], [-8.712, 4.607, 7.615], [-0.005, 4.616, 7.628], [-15.255, 3.07, 7.625], [-4.357, 4.631, 7.634], [-6.525, 3.074, 7.628], [-2.187, 3.081, 7.623], [-10.895, 3.068, 7.638], [-8.715, 0.019, 9.755], [-13.043, 6.11, 9.786], [-15.239, 1.491, 9.783], [-0.024, 6.181, 9.78], [-6.527, 1.525, 9.808], [-4.347, 6.146, 9.829], [-10.892, 1.52, 9.827], [-2.19, 1.563, 9.822], [-15.252, 3.153, 11.852], [-8.731, 4.611, 11.906], [-13.026, 4.564, 11.939], [-6.546, 3.077, 11.979], [0.01, 4.681, 11.972], [-10.86, 3.01, 12.05], [-4.361, 4.621, 12.024], [-2.153, 3.096, 12.019], [-13.084, 0.078, 14.1], [-15.336, 1.877, 14.19], [-8.71, 5.827, 14.258], [-2.189, 1.525, 14.209], [-17.312, 6.062, 14.278], [-6.593, 1.608, 14.231], [-4.385, 5.984, 14.328], [-10.742, 1.701, 14.436], [-10.316, 3.918, 16.344], [-16.18, 3.918, 16.093], [-7.259, 4.086, 16.146], [-4.707, 1.796, 16.467], [-1.723, 2.809, 16.718], [-8.405, 1.13, 16.502], [-13.284, 5.041, 16.778], [-13.1, 2.115, 16.339], [-16.011, 0.758, 16.719], [-1.524, 5.862, 16.581], [-4.384, 4.857, 16.791], [-9.006, 5.257, 18.889], [-17.659, 1.496, 19.088], [-6.239, 0.239, 18.786], [-14.777, 2.736, 18.863], [-3.195, 0.769, 18.978], [-11.826, 3.74, 19.132], [-6.107, 3.286, 18.891], [-11.734, 0.679, 18.761], [-14.701, -0.319, 19.198], [-9.055, 2.234, 19.108], [-17.486, 4.575, 18.904], [-3.002, 3.826, 19.211], [-16.164, 0.678, 21.64], [-13.256, 1.707, 21.313], [-1.604, -0.471, 21.403], [-4.755, 5.238, 21.26], [-7.611, 4.12, 21.446], [-10.381, 2.776, 21.88], [-16.163, 3.751, 21.464], [-13.285, 4.795, 21.64], [-1.556, 2.603, 21.577], [-4.682, 2.15, 21.301], [-7.549, 1.031, 21.466], [-10.378, -0.293, 21.616], [-17.715, 4.582, 24.025], [-14.82, -0.451, 24.15], [-3.327, 4.012, 23.73], [-6.172, 2.799, 23.918], [-8.907, 1.307, 24.281], [-11.968, 0.92, 23.961], [-17.64, 1.493, 24.145], [-14.776, 2.65, 23.863], [-3.247, 0.923, 23.715], [-6.156, -0.292, 23.942], [-8.969, 4.416, 24.304], [-12.026, 4.028, 24.199]]}}, {"contact_face": "(0001)", "contact_strains_percent": [5.5, -3.3], "area_angstrom2": 107.2, "formula": "Al24Ga25Mg79Sb50", "electron_barrier_eV": 0.33, "hole_barrier_eV": 0.51, "interface_energy_J_per_m2": 0.29, "rough_electron_barriers_at_the_semiconductors_upper_and_lower_faces_from_the_field_in_its_middle_eV": [0.24, 0.43], "k_mesh": [4, 2, 1], "largest_force_eV_per_angstrom": 0.057, "relaxation_settled": true, "thickest_mixed_layer_angstrom": 3.0, "contact_atoms": 79, "contact_atoms_over_3.6_angstrom_from_the_semiconductors": 44, "structure_from_the_learned_potential": {"lattice_angstrom": [[0.0, 6.152, 0.0], [-17.433, 0.0, 0.0], [6.36, -2.653, 43.81]], "species": ["Mg", "Mg", "Mg", "Mg", "Mg", "Mg", "Mg", "Mg", "Mg", "Mg", "Mg", "Mg", "Mg", "Mg", "Ga", "Mg", "Mg", "Mg", "Mg", "Mg", "Mg", "Mg", "Mg", "Mg", "Mg", "Ga", "Ga", "Sb", "Sb", "Sb", "Mg", "Sb", "Sb", "Sb", "Al", "Sb", "Al", "Sb", "Al", "Al", "Ga", "Sb", "Ga", "Sb", "Ga", "Sb", "Ga", "Sb", "Sb", "Al", "Sb", "Al", "Sb", "Al", "Sb", "Al", "Ga", "Sb", "Ga", "Sb", "Ga", "Sb", "Ga", "Sb", "Sb", "Al", "Sb", "Al", "Sb", "Al", "Sb", "Al", "Ga", "Sb", "Ga", "Sb", "Ga", "Sb", "Ga", "Sb", "Sb", "Al", "Sb", "Al", "Sb", "Al", "Sb", "Al", "Ga", "Sb", "Ga", "Sb", "Ga", "Sb", "Ga", "Sb", "Al", "Sb", "Sb", "Al", "Al", "Sb", "Sb", "Al", "Sb", "Ga", "Ga", "Sb", "Sb", "Ga", "Ga", "Sb", "Al", "Al", "Al", "Sb", "Sb", "Sb", "Sb", "Al", "Mg", "Mg", "Mg", "Mg", "Mg", "Mg", "Mg", "Sb", "Sb", "Ga", "Mg", "Mg", "Mg", "Mg", "Mg", "Mg", "Mg", "Mg", "Mg", "Mg", "Mg", "Ga", "Mg", "Mg", "Mg", "Mg", "Mg", "Mg", "Mg", "Mg", "Mg", "Mg", "Mg", "Mg", "Mg", "Mg", "Mg", "Mg", "Mg", "Mg", "Mg", "Mg", "Mg", "Mg", "Mg", "Mg", "Mg", "Mg", "Mg", "Mg", "Mg", "Mg", "Mg", "Mg", "Mg", "Mg", "Mg", "Mg"], "cartesian_positions_angstrom": [[-15.929, 4.833, -17.001], [-4.179, 1.6, -16.94], [-15.913, 1.768, -16.954], [-1.348, 0.178, -16.952], [-1.361, 3.255, -16.947], [-13.045, 3.349, -16.912], [-10.044, 1.648, -16.826], [-12.954, 0.278, -16.87], [-4.363, 4.673, -16.84], [-7.341, 6.069, -16.744], [-7.178, 3.02, -16.736], [-10.194, 4.709, -16.169], [-5.803, 1.167, -14.554], [-14.954, 0.191, -14.525], [-12.561, 4.93, -14.504], [-0.251, 4.678, -14.498], [-11.96, 2.044, -14.462], [-3.022, 6.004, -14.414], [-14.886, 3.33, -14.387], [-3.04, 2.986, -14.378], [-0.275, 1.629, -14.338], [-5.843, 4.304, -14.025], [-8.679, 2.84, -13.959], [-8.19, 5.955, -12.454], [-10.868, 4.477, -12.386], [-0.122, 5.988, -12.122], [-4.576, 6.132, -12.078], [-15.526, 1.742, -12.092], [-10.624, 1.505, -12.041], [-6.451, 2.046, -12.008], [-13.193, 0.192, -12.017], [-2.273, 1.561, -11.984], [-8.737, 4.704, -9.877], [-12.994, 4.537, -9.885], [-2.227, 3.155, -9.826], [-0.009, 4.652, -9.807], [-15.256, 3.113, -9.814], [-4.393, 4.726, -9.785], [-10.79, 2.978, -9.735], [-6.57, 3.22, -9.646], [-13.077, 6.089, -7.675], [-15.235, 1.527, -7.659], [-8.723, 6.134, -7.635], [-2.172, 1.591, -7.651], [-0.008, 0.032, -7.622], [-6.547, 1.525, -7.608], [-4.333, 0.055, -7.593], [-10.902, 1.476, -7.581], [-13.075, 4.62, -5.448], [-15.254, 3.076, -5.448], [-8.716, 4.62, -5.448], [-10.896, 3.076, -5.448], [-4.358, 4.62, -5.448], [-6.537, 3.076, -5.448], [0.0, 4.62, -5.448], [-2.179, 3.076, -5.448], [-13.075, 0.0, -3.269], [-15.254, 1.532, -3.269], [-8.716, 0.0, -3.269], [-10.896, 1.532, -3.269], [-4.358, 0.0, -3.269], [-6.537, 1.532, -3.269], [0.0, 0.0, -3.269], [-2.179, 1.532, -3.269], [-13.075, 4.62, -1.09], [-15.254, 3.076, -1.09], [-8.716, 4.62, -1.09], [-10.896, 3.076, -1.09], [-4.358, 4.62, -1.09], [-6.537, 3.076, -1.09], [0.0, 4.62, -1.09], [-2.179, 3.076, -1.09], [-13.075, 0.0, 1.09], [-15.254, 1.532, 1.09], [-8.716, 0.0, 1.09], [-10.896, 1.532, 1.09], [-4.358, 0.0, 1.09], [-6.537, 1.532, 1.09], [0.0, 0.0, 1.09], [-2.179, 1.532, 1.09], [-13.075, 4.62, 3.269], [-15.254, 3.076, 3.269], [-8.716, 4.62, 3.269], [-10.896, 3.076, 3.269], [-4.358, 4.62, 3.269], [-6.537, 3.076, 3.269], [0.0, 4.62, 3.269], [-2.179, 3.076, 3.269], [-13.075, 0.0, 5.448], [-15.254, 1.532, 5.448], [-8.716, 0.0, 5.448], [-10.896, 1.532, 5.448], [-4.358, 0.0, 5.448], [-6.537, 1.532, 5.448], [0.0, 0.0, 5.448], [-2.179, 1.532, 5.448], [-15.258, 3.136, 7.541], [-13.044, 4.592, 7.604], [-0.034, 4.594, 7.606], [-2.216, 3.07, 7.616], [-10.862, 3.07, 7.619], [-8.694, 4.626, 7.651], [-4.384, 4.624, 7.65], [-6.54, 3.045, 7.682], [-15.258, 1.495, 9.62], [-13.092, 6.133, 9.757], [-17.414, 6.114, 9.776], [-2.174, 1.488, 9.778], [-10.895, 1.497, 9.791], [-4.402, 6.15, 9.846], [-8.678, 6.144, 9.852], [-6.541, 1.598, 9.976], [-2.103, 3.121, 11.85], [-10.972, 3.116, 11.88], [-15.262, 2.739, 11.91], [-13.202, 4.673, 12.005], [-17.3, 4.666, 12.036], [-4.333, 4.664, 12.066], [-8.751, 4.675, 12.085], [-6.544, 3.08, 12.303], [-13.815, 0.938, 13.907], [-16.74, 0.866, 13.984], [-8.403, 0.521, 14.061], [-4.703, 0.498, 14.046], [-2.016, 5.029, 14.123], [-11.128, 5.062, 14.128], [-15.169, 4.098, 14.255], [-2.02, 1.877, 14.263], [-11.081, 1.907, 14.321], [-6.52, 2.383, 14.762], [-3.941, 2.119, 16.556], [-9.095, 2.208, 16.542], [-12.444, 3.62, 16.546], [-0.795, 3.588, 16.569], [-6.598, 0.355, 16.654], [-15.329, 2.21, 16.66], [-12.444, 0.488, 16.709], [-0.889, 0.469, 16.737], [-15.399, 5.375, 16.76], [-3.772, 5.157, 16.77], [-9.497, 5.252, 16.798], [-6.533, 3.694, 16.924], [-2.645, 3.613, 19.208], [-2.703, 0.559, 19.257], [-5.569, 5.161, 19.276], [-8.409, 3.67, 19.214], [-5.584, 2.084, 19.212], [-8.454, 0.602, 19.275], [-11.381, 5.176, 19.254], [-14.25, 3.678, 19.213], [-11.276, 2.112, 19.111], [-14.28, 0.608, 19.258], [-17.216, 5.131, 19.281], [-17.193, 2.063, 19.21], [-4.471, 3.664, 21.818], [-4.476, 0.599, 21.852], [-7.374, 5.205, 21.803], [-10.274, 3.632, 21.761], [-7.356, 2.135, 21.801], [-10.297, 0.566, 21.776], [-13.219, 5.158, 21.795], [-16.127, 3.595, 21.809], [-13.188, 2.087, 21.753], [-16.139, 0.525, 21.827], [-1.601, 5.186, 21.848], [-1.596, 2.108, 21.834], [-2.675, 3.655, 24.452], [-2.661, 0.594, 24.501], [-5.541, 5.246, 24.389], [-8.425, 3.682, 24.339], [-5.498, 2.17, 24.44], [-8.447, 0.61, 24.321], [-11.364, 5.179, 24.324], [-14.296, 3.57, 24.34], [-11.381, 2.104, 24.294], [-14.294, 0.514, 24.349], [-17.213, 5.094, 24.43], [-17.23, 2.023, 24.422]]}, "structure_relaxed_in_r2scan": {"lattice_angstrom": [[0.0, 6.152, 0.0], [-17.433, 0.0, 0.0], [6.391, -2.65, 43.8]], "species": ["Mg", "Mg", "Mg", "Mg", "Mg", "Mg", "Mg", "Mg", "Mg", "Mg", "Mg", "Mg", "Mg", "Mg", "Ga", "Mg", "Mg", "Mg", "Mg", "Mg", "Mg", "Mg", "Mg", "Mg", "Mg", "Ga", "Ga", "Sb", "Sb", "Sb", "Mg", "Sb", "Sb", "Sb", "Al", "Sb", "Al", "Sb", "Al", "Al", "Ga", "Sb", "Ga", "Sb", "Ga", "Sb", "Ga", "Sb", "Sb", "Al", "Sb", "Al", "Sb", "Al", "Sb", "Al", "Ga", "Sb", "Ga", "Sb", "Ga", "Sb", "Ga", "Sb", "Sb", "Al", "Sb", "Al", "Sb", "Al", "Sb", "Al", "Ga", "Sb", "Ga", "Sb", "Ga", "Sb", "Ga", "Sb", "Sb", "Al", "Sb", "Al", "Sb", "Al", "Sb", "Al", "Ga", "Sb", "Ga", "Sb", "Ga", "Sb", "Ga", "Sb", "Al", "Sb", "Sb", "Al", "Al", "Sb", "Sb", "Al", "Sb", "Ga", "Ga", "Sb", "Sb", "Ga", "Ga", "Sb", "Al", "Al", "Al", "Sb", "Sb", "Sb", "Sb", "Al", "Mg", "Mg", "Mg", "Mg", "Mg", "Mg", "Mg", "Sb", "Sb", "Ga", "Mg", "Mg", "Mg", "Mg", "Mg", "Mg", "Mg", "Mg", "Mg", "Mg", "Mg", "Ga", "Mg", "Mg", "Mg", "Mg", "Mg", "Mg", "Mg", "Mg", "Mg", "Mg", "Mg", "Mg", "Mg", "Mg", "Mg", "Mg", "Mg", "Mg", "Mg", "Mg", "Mg", "Mg", "Mg", "Mg", "Mg", "Mg", "Mg", "Mg", "Mg", "Mg", "Mg", "Mg", "Mg", "Mg", "Mg", "Mg"], "cartesian_positions_angstrom": [[-15.922, 4.82, -17.006], [-4.136, 1.558, -16.923], [-15.876, 1.755, -16.944], [-1.308, 0.176, -16.952], [-1.345, 3.244, -16.959], [-13.073, 3.341, -16.884], [-10.06, 1.646, -16.805], [-12.962, 0.259, -16.84], [-4.332, 4.636, -16.859], [-7.335, 6.04, -16.733], [-7.162, 2.997, -16.744], [-10.231, 4.715, -16.067], [-5.816, 1.178, -14.545], [-14.952, 0.185, -14.537], [-12.61, 4.884, -14.516], [-0.256, 4.683, -14.502], [-11.997, 2.027, -14.459], [-3.036, 6.008, -14.422], [-14.907, 3.31, -14.381], [-3.022, 2.988, -14.385], [-0.261, 1.651, -14.344], [-5.833, 4.31, -14.008], [-8.678, 2.854, -13.947], [-8.188, 5.976, -12.472], [-10.851, 4.484, -12.466], [-0.11, 5.991, -12.125], [-4.606, 6.117, -12.086], [-15.522, 1.729, -12.077], [-10.65, 1.506, -12.04], [-6.432, 2.084, -12.013], [-13.197, 0.143, -12.05], [-2.288, 1.529, -11.992], [-8.739, 4.718, -9.868], [-13.0, 4.544, -9.863], [-2.239, 3.138, -9.827], [-0.015, 4.643, -9.819], [-15.254, 3.103, -9.797], [-4.397, 4.73, -9.775], [-10.794, 2.993, -9.757], [-6.575, 3.22, -9.632], [-13.068, 6.097, -7.673], [-15.242, 1.515, -7.643], [-8.733, 6.139, -7.631], [-2.172, 1.581, -7.642], [-0.013, 0.018, -7.633], [-6.549, 1.516, -7.597], [-4.333, 0.052, -7.59], [-10.901, 1.492, -7.588], [-13.075, 4.62, -5.448], [-15.254, 3.076, -5.448], [-8.716, 4.62, -5.448], [-10.896, 3.076, -5.448], [-4.358, 4.62, -5.448], [-6.537, 3.076, -5.448], [0.0, 4.62, -5.448], [-2.179, 3.076, -5.448], [-13.075, 0.0, -3.269], [-15.254, 1.532, -3.269], [-8.716, 0.0, -3.269], [-10.896, 1.532, -3.269], [-4.358, 0.0, -3.269], [-6.537, 1.532, -3.269], [0.0, 0.0, -3.269], [-2.179, 1.532, -3.269], [-13.075, 4.62, -1.09], [-15.254, 3.076, -1.09], [-8.716, 4.62, -1.09], [-10.896, 3.076, -1.09], [-4.358, 4.62, -1.09], [-6.537, 3.076, -1.09], [0.0, 4.62, -1.09], [-2.179, 3.076, -1.09], [-13.075, 0.0, 1.09], [-15.254, 1.532, 1.09], [-8.716, 0.0, 1.09], [-10.896, 1.532, 1.09], [-4.358, 0.0, 1.09], [-6.537, 1.532, 1.09], [0.0, 0.0, 1.09], [-2.179, 1.532, 1.09], [-13.075, 4.62, 3.269], [-15.254, 3.076, 3.269], [-8.716, 4.62, 3.269], [-10.896, 3.076, 3.269], [-4.358, 4.62, 3.269], [-6.537, 3.076, 3.269], [0.0, 4.62, 3.269], [-2.179, 3.076, 3.269], [-13.075, 0.0, 5.448], [-15.254, 1.532, 5.448], [-8.716, 0.0, 5.448], [-10.896, 1.532, 5.448], [-4.358, 0.0, 5.448], [-6.537, 1.532, 5.448], [0.0, 0.0, 5.448], [-2.179, 1.532, 5.448], [-15.255, 3.131, 7.554], [-13.048, 4.608, 7.595], [-0.024, 4.61, 7.599], [-2.205, 3.076, 7.62], [-10.862, 3.08, 7.618], [-8.692, 4.642, 7.652], [-4.38, 4.636, 7.647], [-6.537, 3.052, 7.688], [-15.256, 1.504, 9.636], [-13.085, 6.156, 9.738], [-17.407, 6.117, 9.773], [-2.167, 1.493, 9.775], [-10.887, 1.514, 9.784], [-4.395, 6.168, 9.839], [-8.673, 6.163, 9.853], [-6.536, 1.612, 9.985], [-2.098, 3.124, 11.852], [-10.962, 3.137, 11.88], [-15.261, 2.763, 11.937], [-13.19, 4.704, 11.973], [-17.3, 4.672, 12.021], [-4.32, 4.671, 12.038], [-8.747, 4.69, 12.072], [-6.532, 3.087, 12.341], [-13.814, 0.914, 13.946], [-16.746, 0.761, 14.047], [-8.419, 0.482, 14.117], [-4.685, 0.456, 14.084], [-2.024, 5.017, 14.162], [-11.15, 5.066, 14.188], [-15.055, 4.129, 14.297], [-1.992, 1.877, 14.236], [-11.092, 1.932, 14.288], [-6.518, 2.333, 14.785], [-3.939, 2.114, 16.542], [-9.079, 2.212, 16.529], [-12.438, 3.602, 16.529], [-0.781, 3.576, 16.54], [-6.581, 0.36, 16.682], [-15.332, 2.229, 16.698], [-12.44, 0.47, 16.702], [-0.92, 0.469, 16.739], [-15.412, 5.404, 16.78], [-3.78, 5.127, 16.755], [-9.474, 5.234, 16.804], [-6.529, 3.719, 16.914], [-2.64, 3.598, 19.206], [-2.707, 0.54, 19.267], [-5.597, 5.163, 19.266], [-8.412, 3.664, 19.218], [-5.615, 2.08, 19.189], [-8.454, 0.586, 19.276], [-11.402, 5.16, 19.276], [-14.271, 3.696, 19.241], [-11.293, 2.104, 19.1], [-14.283, 0.613, 19.27], [-17.229, 5.116, 19.312], [-17.192, 2.042, 19.184], [-4.494, 3.659, 21.806], [-4.493, 0.613, 21.863], [-7.407, 5.2, 21.805], [-10.297, 3.619, 21.757], [-7.387, 2.129, 21.81], [-10.323, 0.554, 21.78], [-13.236, 5.154, 21.81], [-16.151, 3.582, 21.817], [-13.218, 2.082, 21.76], [-16.154, 0.516, 21.823], [-1.63, 5.183, 21.877], [-1.607, 2.111, 21.818], [-2.666, 3.659, 24.429], [-2.646, 0.591, 24.482], [-5.545, 5.243, 24.406], [-8.42, 3.677, 24.348], [-5.509, 2.171, 24.443], [-8.449, 0.604, 24.314], [-11.341, 5.171, 24.337], [-14.279, 3.543, 24.349], [-11.385, 2.096, 24.281], [-14.289, 0.499, 24.342], [-17.194, 5.086, 24.426], [-17.223, 2.026, 24.394]]}}], "notes_on_the_results": {"notes": ["in cells 1, 2 and 3 the two interfaces together are rich in the semiconductor's anions, as the search could choose among a face's endings and add atoms; a real contact with fewer to draw on could have another barrier", "the chemical potentials given are in the middle of the range that the two crystals allow; the search could add or remove atoms at those, as if from a reservoir, and the interface energy includes what that gained; had the two crystals been their only source, with pure elements left over, the same cells would give about 0.2 J/m², or less if those elements reacted in turn", "in all of its cells the two crystals have mixed, so the interface isn't abrupt: the barrier there is that of the mixed layer found, and not of the contact's own crystal and face, and the interface energy includes the heat of that reaction, as far as this thin cell and short search let it go"]}, "run_times": ["structure search with the learned potential PET-MAD, 4 runs (165 to 178 atoms): 692 to 1,070 s each on 16 vCPUs (AMD EPYC).", "r²SCAN relaxation in our DFT code, 4 runs (165 to 178 atoms): 184 to 555 s each on 16 vCPUs (AMD EPYC).", "r²SCAN single point in our DFT code (165 atoms): 1,673 s on 16 vCPUs (AMD EPYC).", "r²SCAN single point in our DFT code, 3 runs (173 to 178 atoms): 206 to 330 s each on 16 vCPUs (AMD EPYC, Intel Xeon)."]}